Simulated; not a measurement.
{"formula": "Y8Ag2In", "space_group": "C2/m", "property": "Bader charges", "method": {"name": "r²SCAN, with Bader's analysis of the density", "program": "our DFT code", "known_error": "In our tests on over 100 crystals, our DFT code's and VASP's mean charges of an element differed by 0.01 e in the median, and by about 0.3 e at most, in perchlorates, where our DFT code's match a calculation with all the electrons."}, "notes": ["Sites are numbered by element in the order of the structure's list, and are given only where an element's atoms differ by 0.05 e or more.", "A Bader charge is not an oxidation state: in a salt it's usually smaller, and in an alloy it also counts how the atoms share the space.", "Our own script averages the atoms' charges, and gives any maximum of the density on a bond between two like atoms of a non-metal or metalloid to those atoms.", "Electrons between the atoms, as in an electride, count as an atom's unless the density has a maximum there."], "caution": "The crystal's structure or ground state is in some doubt; see the notes after the results.", "values": {"mean_charges_e": {"Y": 1.07, "Ag": -2.87, "In": -2.84}, "charges_of_unlike_sites_e": {"Y1": 0.82, "Y2": 1.24, "Y3": 1.09, "Y4": 1.14}, "mean_basin_volumes_Å3": {"Y": 23.0, "Ag": 42.5, "In": 49.4}}, "structure": {"cell": {"a": 17.966, "b": 5.251, "c": 7.116, "beta": 108.63}, "sites": [["Y", "4i", 0.0939, 0, 0.4662], ["Y", "4i", 0.1734, 0, 0.9788], ["Y", "4i", 0.3058, 0, 0.687], ["Y", "4i", 0.469, 0, 0.2257], ["Ag", "4i", 0.3179, 0, 0.2936], ["In", "2a", 0, 0, 0]], "relaxed_in": "r²SCAN", "starting_structure": "a calculated one from the Alexandria database"}, "ground_state": {"method": "r²SCAN", "program": "our DFT code", "energy_above_hull_meV_per_atom": 33, "magnetic_order": "ferromagnetic", "kind_of_order_is_decided_in_this_method": false}, "notes_on_the_results": {"notes": ["The remaining notes are on the crystal's structure and ground state.", "The crystal's relaxation moved far from the starting structure.", "The magnetic order is undecided, since the lowest states are too close to rank with confidence. DFT often gives a metal weak moments that the real one lacks, so this one's may not be real."]}, "run_times": {"this_property": ["Our DFT code, r²SCAN single point with Bader charges (11 atoms, 360 k-points, spin-polarised): 83 s on 16 vCPUs (AMD EPYC)."]}}